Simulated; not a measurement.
{"formula": "Ti5Rh4Zn", "space_group": "P4/mmm", "property": "orbital make-up of the electronic states", "method": {"name": "r²SCAN, with Löwdin's projections of the states", "program": "our DFT code", "known_error": "In our tests on 61 crystals, our DFT code and VASP agreed within 0.05 eV on a centre and 1 point on a share nine times in ten, but another choice of orbitals often changes a share by 10 to 60% of itself, and typically moves a centre by 0.1 eV, or by 0.3 for an early metal's d and 0.7 for a metal's p."}, "notes": ["Our DFT code projects the states on free atoms' orbitals, made orthogonal by Löwdin's method, and our own script averages over energy, so counts and shares are approximate.", "A shell's centre is the mean energy of the middle 80% of its filled states, over all its element's atoms, and its marks are the means around their 10% and 90% points. Its count includes its share of the bonds, so a formally empty shell has one too.", "In our tests against measurement (in arXiv:1505.05245 and arXiv:2007.11150), r²SCAN put the d states of Zn and Cd 1.6 to 3.2 eV too high.", "Energies are from the Fermi level, and states are counted down to −12 eV, or −17 for Ti 3d and Zn 3d. A shell may have gaps between its marks, so its centre is a mean and needn't be a level. Weight in a distant band can pull a mark far out, and the centre too.", "Densities of states are of both spins, and are converged to about 5%, except beside narrow peaks and in dips. Those at the Fermi level are averaged over about 0.1 eV, so beside a steep edge they take in its tail.", "The rest of the states lies in shells that aren't named, such as most elements' outer s, or in no orbital, as between the atoms. Most metals' empty p shells aren't projected on, so their neighbours' counts and shares take in part of that weight."], "values": {"filled_shells": {"Ti 3d": {"electrons_per_atom": 2.8, "centre_eV": -2.53, "lower_mark_eV": -4.9, "upper_mark_eV": -0.3}, "Rh 4d": {"electrons_per_atom": 8.3, "centre_eV": -3.59, "lower_mark_eV": -5.0, "upper_mark_eV": -1.9}, "Zn 3d": {"electrons_per_atom": 9.9, "centre_eV": -7.56, "lower_mark_eV": -7.7, "upper_mark_eV": -7.3}}, "states_at_the_fermi_level_per_eV_per_atom": 1.07, "mean_states_per_eV_per_atom_in_ranges_from_the_fermi_level": {"−1.5 to 0 eV": 0.57, "−0.3 to 0 eV": 0.86, "0 to 0.3 eV": 1.29, "0 to 1.5 eV": 1.62}, "shares_at_the_fermi_level_percent": {"Ti 3d": 62, "Rh 4d": 28, "the rest": 10}, "states_at_the_fermi_level_per_eV_per_atom_of_its_element": {"Ti 3d": 1.32, "Rh 4d": 0.74, "Zn 3d": 0.019}}, "structure": {"cell": {"a": 3.146, "c": 14.988}, "sites": [["Ti", "1a", 0, 0, 0], ["Ti", "2g", 0, 0, 0.1989], ["Ti", "2g", 0, 0, 0.3972], ["Rh", "2h", 0.5, 0.5, 0.0989], ["Rh", "2h", 0.5, 0.5, 0.2985], ["Zn", "1d", 0.5, 0.5, 0.5]], "relaxed_in": "r²SCAN", "starting_structure": "a calculated one from the Alexandria database"}, "ground_state": {"method": "r²SCAN", "program": "our DFT code", "energy_above_hull_meV_per_atom": 75, "magnetic_order": "none"}, "notes_on_the_results": {"notes": ["Within 1.5 eV of the Fermi level the density of states, per eV and atom and averaged over about 0.1 eV, is highest (2.05) at +1.00 eV. It stays above half of that from −0.08 to +1.43 eV. Within 1.5 eV of the Fermi level it is lowest (0.44) at −0.90 eV."]}, "run_times": {"this_property": ["Our DFT code, r²SCAN single point with density of states (10 atoms, 363 k-points, 2,205-point k-mesh for the density of states): 15 s on 16 vCPUs (AMD EPYC)."]}}